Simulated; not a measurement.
{"formula": "Co2HTeO6", "space_group": "P1", "property": "Bader charges", "method": {"name": "r²SCAN+U (U = 2.3 eV on Co), with Bader's analysis of the density", "program": "our DFT code", "known_error": "In our tests on over 100 crystals, our DFT code's and VASP's mean charges of an element differed by 0.01 e in the median, and by about 0.3 e at most, in perchlorates, where our DFT code's match a calculation with all the electrons."}, "notes": ["Sites are numbered by element in the order of the structure's list, and are given only where an element's atoms differ by 0.05 e or more.", "A Bader charge is not an oxidation state: in a salt it's usually smaller, and in an alloy it also counts how the atoms share the space.", "Our own script averages the atoms' charges, and gives any maximum of the density on a bond between two like atoms of a non-metal or metalloid to those atoms.", "The values leave out spin–orbit coupling.", "The remaining notes are on the crystal's structure and ground state.", "In our tests on oxides, the gap in r²SCAN with a U missed measured ones by 0.5 eV on average, and was about as often too wide as too narrow.", "r²SCAN+U can choose the wrong magnetic order, or give one to a crystal that really has none."], "structure": {"cell": {"a": 5.018, "b": 5.039, "c": 5.181, "alpha": 69.74, "beta": 81.35, "gamma": 60.42}, "sites": [["Co", "1a", 0, 0, 0], ["Co", "1a", 0.3268, 0.4796, 0.621], ["H", "1a", 0.1717, 0.2364, 0.2507], ["Te", "1a", 0.6626, 0.6829, 0.9961], ["O", "1a", 0.3223, 0.0598, 0.7762], ["O", "1a", 0.3384, 0.6189, 0.2177], ["O", "1a", 0.6922, 0.4149, 0.7916], ["O", "1a", 0.7087, 0.8907, 0.2137], ["O", "1a", 0.9794, 0.2426, 0.2256], ["O", "1a", 0.9723, 0.7784, 0.7827]], "relaxed_in": "r²SCAN+U (U = 2.3 eV on Co)", "starting_structure": "a calculated one from the Alexandria database"}, "values": {"mean_charges_e": {"Co": 1.49, "H": 0.63, "Te": 3.38, "O": -1.16}, "charges_of_unlike_sites_e": {"Co1": 1.54, "Co2": 1.44, "O1": -1.19, "O2": -1.19, "O3": -1.17, "O4": -1.11, "O5": -1.16, "O6": -1.17}, "mean_basin_volumes_Å3": {"Co": 9.2, "H": 2.1, "Te": 8.7, "O": 12.9}}, "ground_state": {"method": "r²SCAN+U", "program": "our DFT code", "energy_above_hull_meV_per_atom": 49, "magnetic_order": "antiferromagnetic"}, "run_times": {"this_property": ["Our DFT code, r²SCAN+U single point with Bader charges (20 atoms, 224 k-points, spin-polarised): 2.8 min on 16 vCPUs (Intel Xeon)."]}}